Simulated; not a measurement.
{"formula": "TlZnSbSe3", "space_group": "P2_1/m", "property": "electric field gradients and quadrupole couplings", "method": {"name": "r²SCAN+rVV10", "program": "dft", "known_error": "In our tests on 74 crystals, 83 quadrupole couplings of various elements lay typically 10% from the measured ones, and within 25% four times in five, though small ones can be far off."}, "notes": ["The gradients are for atoms at rest. Vzz is the tensor's principal value of largest size. A coupling is the size of eQVzz/h, for the isotope's tabulated quadrupole moment Q (Stone, IAEA, INDC(NDS)-0833, 2021). A site's number counts its element's sites in the structure's order.", "Spin–orbit coupling is left out, which can move the gradients at and beside Tl and Sb. In our tests it moved some heavy elements' by next to nothing, and Bi's in Bi₂Se₃ by over half.", "We haven't compared a gradient at Tl with measurement, so the known error doesn't cover it.", "The remaining notes are on the crystal's structure and ground state.", "Without spin–orbit coupling, a narrow gap in r²SCAN+rVV10 of a compound of Sb, Te, Hg or Tl can be too wide as well as too narrow.", "With spin–orbit coupling a gap in r²SCAN+rVV10 is usually too narrow, so it needn't be nearer the real one than the gap without."], "caution": "Some of these results are doubtful; see the notes after them.", "values": {"sites": {"Tl": {"Vzz_1e21_V_per_m2": 5.52, "asymmetry": 0.59}, "Zn": {"Vzz_1e21_V_per_m2": 0.71, "asymmetry": 0.05, "isotope": "67Zn", "quadrupole_coupling_size_MHz": 2.09, "highest_NQR_line_MHz": 0.628}, "Sb": {"Vzz_1e21_V_per_m2": -7.99, "asymmetry": 0.09, "Vzz_axis": "at 14° to its shortest bond (to Se)", "isotope": "121Sb", "quadrupole_coupling_size_MHz": 105, "highest_NQR_line_MHz": 31.4}, "Se1": {"Vzz_1e21_V_per_m2": -6.22, "asymmetry": 0.43}, "Se2": {"Vzz_1e21_V_per_m2": 12.3, "asymmetry": 0.43}, "Se3": {"Vzz_1e21_V_per_m2": 4.62, "asymmetry": 0.92}}}, "structure": {"cell": {"a": 8.933, "b": 4.094, "c": 9.462, "beta": 103.42}, "sites": [["Tl", "2e", 0.1882, 0.25, 0.2309], ["Zn", "2e", 0.0845, 0.25, 0.6055], ["Sb", "2e", 0.6659, 0.25, 0.1295], ["Se", "2e", 0.1157, 0.25, 0.8719], ["Se", "2e", 0.5641, 0.25, 0.8444], ["Se", "2e", 0.8024, 0.25, 0.4791]], "relaxed_in": "r²SCAN+rVV10", "starting_structure": "a calculated one from the Alexandria database"}, "ground_state": {"method": "r²SCAN+rVV10", "program": "dft", "energy_above_hull_meV_per_atom": 49, "magnetic_order": "none"}, "notes_on_the_results": {"notes": ["By Löwdin's projections, Sb's p orbital along the axis of Vzz holds 0.83 electrons, and the two across it 0.80 each on average. These counts move charge from anions to cations, so they compare only between sites with like neighbours, and to about 0.03 electron. In our tests an imbalance of under 0.2 electron followed the gradient poorly.", "Where the asymmetry is near 1, Vzz's sign and axis say little."]}, "run_times": {"this_property": ["r²SCAN+rVV10 single point with electric field gradients (12 atoms, 120 k-points): 19 s on 16 vCPUs (Intel Xeon).", "r²SCAN+rVV10 single point (12 atoms, 120 k-points): 20 s on 16 vCPUs (Intel Xeon).", "Together these used 10 vCPU-minutes."]}}